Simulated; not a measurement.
{"formula": "Cs2PdBr4Cl2", "space_group": "I4/mmm", "property": "effective masses", "method": {"name": "r²SCAN+rVV10 without spin–orbit coupling or phonons, as the bare bands' conductivity masses, averaged over each edge's carriers at 300 K", "program": "The DFT code and BoltzTraP2 26.3.1"}, "notes": ["A carrier's mass is the harmonic mean over directions.", "The distance to the next band is the least at one k-point, among the states within 0.1 eV of the edge.", "Values are capped at 50 mₑ. A heavier mass is only rough, and the interpolation's noise can make it far too light.", "Coordinates of k are in the reciprocal axes of the conventional cell."], "caution": "Some of these results are doubtful; see the notes after them.", "structure": {"cell": {"a": 7.29, "c": 10.654}, "sites": [["Cs", "4d", 0, 0.5, 0.25], ["Pd", "2a", 0, 0, 0], ["Br", "8h", 0.2415, 0.2415, 0], ["Cl", "4e", 0, 0, 0.2197]], "relaxed_in": "r²SCAN+rVV10", "starting_structure": "a calculated one from the Alexandria database"}, "values": {"electron_mass_mₑ": 0.62, "electron_masses_by_direction_mₑ": {"in the ab plane": 0.49, "along c": 1.4}, "electron_density_of_states_mass_mₑ": 1.0, "effective_density_of_conduction_states_at_300_K_per_cm3": 2.6e+19, "conduction_bottom_at": "zone-boundary point k = (0.5, 0.5, 0)", "distance_to_the_next_conduction_band_eV": 0.78, "hole_mass_mₑ": 1.2, "hole_masses_by_direction_mₑ": {"in the ab plane": 0.81, "along c": "over 50"}, "hole_density_of_states_mass_mₑ": 2.7, "effective_density_of_valence_states_at_300_K_per_cm3": 1.1e+20, "valence_top_at": "Γ", "distance_to_the_next_valence_band_eV": 0.34}, "ground_state": {"method": "r²SCAN+rVV10", "program": "dft", "energy_above_hull_meV_per_atom": 3, "magnetic_order": "none"}, "notes_on_the_results": {"notes": ["Holes, whose edge lies at Γ: 0.81 mₑ in the ab plane and 170 along c, with a harmonic mean of 1.21. Their density-of-states mass, with all bands and valleys, is 2.66 mₑ. At the edge's own wavevector, the next band lies 0.45 eV lower. Among the states within 0.1 eV of the edge, that vertical distance falls to about 0.34 eV.", "The gap of these bands, 0.61 eV, is well under HSE06's with spin–orbit coupling, 1.34, so their edges may be other states than the real ones, or have other shapes.", "The remaining notes are on the crystal's structure and ground state.", "In our tests on compounds of Rh, Ir, Pd, Pt or Au with oxygen or a halogen, so narrow a gap in r²SCAN+rVV10 was typically 45 to 65% narrower than HSE06's, which may itself be too wide."], "on_the_method": {"known_error": "These bands' gap is far from HSE06's, which our tests don't cover, and a light band's mass can then be off by a factor of two or more."}}, "run_times": {"this_property": ["r²SCAN+rVV10 single point with band energies (9 atoms, 75 k-points, bands at 27 k-points): 14 s on 4 vCPUs (Intel Xeon).", "r²SCAN+rVV10 single point with band energies, 4 runs (9 atoms, 75 k-points): from 17 s (bands at 247 k-points) to 37 s (bands at 320 k-points) on 16 vCPUs (Intel Xeon), summing to 90 s.", "BoltzTraP2, band interpolation and Boltzmann transport (9 atoms, 6 bands, 399 irreducible k-points): 4 s on 4 vCPUs (AMD EPYC).", "Together these used 25 vCPU-minutes."]}}